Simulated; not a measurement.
{"formula": "YCu6O8", "space_group": "Fm-3m", "property": "Bader charges", "method": {"name": "r²SCAN, with Bader's analysis of the density", "program": "our DFT code", "known_error": "In our tests on over 100 crystals, our DFT code's and VASP's mean charges of an element differed by 0.01 e in the median, and by about 0.3 e at most, in perchlorates, where our DFT code's match a calculation with all the electrons."}, "notes": ["A Bader charge is not an oxidation state: in a salt it's usually smaller, and in an alloy it also counts how the atoms share the space.", "Our own script averages the atoms' charges, and gives any maximum of the density on a bond between two like atoms of a non-metal or metalloid to those atoms.", "Electrons between the atoms, as in an electride, count as an atom's unless the density has a maximum there.", "The remaining notes are on the crystal's structure and ground state.", "Without a U, r²SCAN can turn an insulating oxide or halide with moments into a metal.", "r²SCAN can give a metal moments that are too large, or that the real one lacks, and can choose the wrong order."], "caution": "The crystal's structure or ground state is in some doubt; see the notes after the results.", "structure": {"cell": {"a": 9.224}, "sites": [["Y", "4a", 0, 0, 0], ["Cu", "24d", 0, 0.25, 0.25], ["O", "32f", 0.1444, 0.1444, 0.1444]], "relaxed_in": "r²SCAN", "starting_structure": "a calculated one, made by putting other elements into a structure from the Materials Project or the Crystallography Open Database and relaxing it with the learned potential PET-OMat"}, "values": {"mean_charges_e": {"Y": 2.26, "Cu": 1.12, "O": -1.12}, "mean_basin_volumes_Å3": {"Y": 11.2, "Cu": 14.1, "O": 11.9}}, "ground_state": {"method": "r²SCAN", "program": "our DFT code", "energy_above_hull_meV_per_atom": 57, "magnetic_order": "ferrimagnetic"}, "notes_on_the_results": {"notes": ["The basins leave out 2% of the cell, where the density is under 0.001 electrons per bohr³.", "The remaining notes are on the crystal's structure and ground state.", "In its magnetic order, a distortion strains the crystal by up to 0.5% and shifts atoms by up to 0.02 Å, which is averaged out in the structure that is given."]}, "run_times": {"this_property": ["Our DFT code, r²SCAN single point with Bader charges (15 atoms, 8×8×8 k-mesh, spin-polarised): 32 s on 16 vCPUs (AMD EPYC)."]}}